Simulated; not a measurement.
{"formula": "Fe2Pd4Cu3", "space_group": "C2/m", "property": "electric field gradients and quadrupole couplings", "method": {"name": "r²SCAN", "program": "our DFT code", "known_error": "In our tests on 74 crystals, none a known magnet or with a U, 83 quadrupole couplings lay typically 10% from the measured ones, but small ones can be far off, and in four salts with nearly degenerate d orbitals Fe's Mössbauer splittings were mostly 1.6 to 3 times too large."}, "notes": ["The gradients are for atoms at rest. Vzz is the tensor's principal value of largest size. A coupling is the size of eQVzz/h, for the isotope's tabulated quadrupole moment Q (Stone, IAEA, INDC(NDS)-0833, 2021). A site's number counts its element's sites in the structure's order.", "The gradients are those of the magnetic state, whose order, uneven filling of the orbitals or slight distortion can give a site a gradient or an asymmetry that the structure's symmetry forbids. Where it makes a site's atoms differ, the largest is given. An NQR line leaves out the hyperfine field of that order, which would split it.", "The remaining notes are on the crystal's structure and ground state.", "r²SCAN puts the magnetic metals Cr, Fe and Co too low in energy beside many of their compounds, so one that has been made can seem unstable, most of all where that element is among its competing phases.", "r²SCAN can give a metal moments that are too large, or that the real one lacks, and can choose the wrong order."], "caution": "Some of these results are doubtful; see the notes after them.", "structure": {"cell": {"a": 8.122, "b": 3.834, "c": 7.926, "beta": 104.27}, "sites": [["Fe", "4i", 0.3281, 0, 0.7744], ["Pd", "4i", 0.0097, 0, 0.3322], ["Pd", "4i", 0.335, 0, 0.1125], ["Cu", "2a", 0, 0, 0], ["Cu", "4i", 0.3361, 0, 0.4506]], "relaxed_in": "r²SCAN", "starting_structure": "a calculated one from the Alexandria database"}, "values": {"sites": {"Fe": {"Vzz_1e21_V_per_m2": 1.99, "asymmetry": 0.91}, "Pd1": {"Vzz_1e21_V_per_m2": -2.68, "asymmetry": 0.45, "isotope": "105Pd", "quadrupole_coupling_size_MHz": 42.7, "highest_NQR_line_MHz": 12.4}, "Pd2": {"Vzz_1e21_V_per_m2": 3.46, "asymmetry": 0.4, "isotope": "105Pd", "quadrupole_coupling_size_MHz": 55.3, "highest_NQR_line_MHz": 16.1}, "Cu1": {"Vzz_1e21_V_per_m2": -2.21, "asymmetry": 0.31, "Vzz_axis": "at 46° to its shortest bond (to Pd)", "isotope": "63Cu", "quadrupole_coupling_size_MHz": 11.8, "highest_NQR_line_MHz": 5.97}, "Cu2": {"Vzz_1e21_V_per_m2": 1.08, "asymmetry": 0.93, "Vzz_axis": "along c (along its bonds to Fe and Pd)", "isotope": "63Cu", "quadrupole_coupling_size_MHz": 5.75, "highest_NQR_line_MHz": 3.26}}}, "ground_state": {"method": "r²SCAN", "program": "our DFT code", "energy_above_hull_meV_per_atom": 34, "magnetic_order": "ferromagnetic"}, "notes_on_the_results": {"notes": ["By Löwdin's projections, Cu1's d orbitals hold 9.76 electrons, and dxy + dx²−y² − (dxz + dyz)/2 − dz² is −0.01, with z along the axis of Vzz; Cu2's d orbitals hold 9.77 electrons, and dxy + dx²−y² − (dxz + dyz)/2 − dz² is +0.02, with z along the axis of Vzz. These counts move charge from anions to cations, so they compare only between sites with like neighbours, and to about 0.03 electron. A positive imbalance makes Vzz more positive, but uneven p orbitals, which aren't counted, often outweigh it.", "The gradient at Pd1 and Pd2 is what is left of large parts that cancel. In our repeats of gradients over 0.3 × 10²¹ V/m² that passed our other checks, our DFT code's and VASP's sizes differed by over a quarter at 3 of 36 sites of Pd and 12 of 55 of Pt.", "At Fe, Pd1 and Pd2, a coarser mesh of k-points may change the gradient by up to a quarter, or by 0.04 × 10²¹ V/m² where it is small.", "Where the asymmetry is near 1, Vzz's sign and axis say little."]}, "run_times": {"this_property": ["Our DFT code, r²SCAN single point with electric field gradients, 2 runs (9 atoms, spin-polarised): 2.1 min (1,600 k-points) and 3.7 min (3,388 k-points) on 16 vCPUs (AMD EPYC).", "Our DFT code, r²SCAN single point (9 atoms, 768 k-points, spin-polarised): 81 s on 16 vCPUs (AMD EPYC).", "Together these used 1.9 vCPU-hours."]}}